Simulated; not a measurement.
{"molecule": "HfI", "what": "How hafnium monoiodide ionises, takes up an electron and breaks into ions, in the gas", "formula": "HfI", "about": "Each species is calculated as one molecule in vacuum, in its lowest form found. Molecules are chosen to fill series, and some have never been made.", "series": ["The ions of MI, in the gas", "The ions of HfX, in the gas", "The ions of HfClₙI, in the gas", "The ions of HfIₙ, in the gas", "The ions of HfI(NMe2)ₙ, in the gas", "Ions by the loss of I from MI, in the gas", "Ions by the loss of X from HfX, in the gas", "Ions by the loss of I from HfClₙI, in the gas", "Ions by the loss of I from HfIₙ, in the gas", "Ions by the loss of I from HfI(NMe2)ₙ, in the gas"], "method": {"program": "PySCF 2.15.1, with density fitting. Our own code converges most of its orbitals, by direct minimisation, moves the atoms, and does some of its sums in a faster order.", "structures": "Relaxed in ωB97X-D3(BJ) and def2-TZVP (def2-SVP on C and H past 12 atoms), with core potentials beyond Kr, and with diffuse s and p functions for an anion. Differences of its forces gave the harmonic vibrations. Hirshfeld's charges and spins rest on spherical, spin-restricted Hartree–Fock atoms in their ground configurations, with fractional fillings.", "search": "A neutral's shapes, conformers and spins were searched with the learned potential OrbMol-v2, and then with DFT. Each ion was relaxed in its likely spins, first in def2-SVP, from the neutral's structure, from forms that the potential proposed and, with up to 8 atoms, from stretched and bent ones. It's the lowest form that any start reached, even if its bonds changed. Other isomers weren't searched for, and may lie lower.", "energies": "Differences of single points on those structures, with all electrons and scalar relativity (X2C), in x2c-TZVPPall with diffuse s, p and d functions (on H, x2c-TZVPall with a diffuse s). Each electronic state is the lowest found in ωB97X-D3(BJ), and the other methods start from it. Open shells are unrestricted, and so is a singlet where that was found to lower it. The main method is ωB97M-V, whose VV10 term is added after convergence, and B2GP-PLYP is a double hybrid. Each species has the spin that is lowest in ωB97M-V, unless all three other functionals put another lower. PBE0, and r²SCAN more so, tend to spread a hole or an extra electron too widely, which makes such ions too stable. An anion counts only if it holds its electron, in ωB97M-V and at its own structure, since the energy of one that doesn't depends on the basis.", "CCSD(T)": "On BHandHLYP's determinant of the same state, in x2c-QZVPPall with diffuse s to f functions (on H, x2c-TZVPPall with diffuse s and p). The empty orbitals are cut to the natural ones with fillings over about 10⁻⁴, and MP2 adds the rest. The valence is correlated, with the outer core of groups 1 to 12 and the filled d shell of groups 13 and 14. It isn't extrapolated to a complete basis.", "shared_terms": "Every method's value includes the same spin–orbit shift, from two-component X2C with Boettger's screening, in a split-valence basis, with 30% exact and 70% non-collinear Slater exchange, whose spin part is scaled where a transition metal's spin would otherwise change. In tests that scaling itself lowered a state by up to 0.14 eV (2% of an ionisation energy), and which states had it isn't recorded. The shift can also miss much of a degenerate level's lowering, which matters most in small radicals of heavy metals. Adiabatic values and thresholds are for 0 K, with the same unscaled zero-point energies. Vertical ones have none. An affinity is positive where the anion lies below the neutral.", "neutrals_whose_search_was_refined_in_PBE0-D3(BJ)_in_dft": ["HfI"]}, "checks_against_measurements": ["On 24 measured vertical ionisation energies of transition metals' compounds (d⁰ and d¹⁰ halides and oxides, metallocenes and two carbonyls), ωB97M-V is off by a mean of 0.22 eV (2.3%), which passes the limit of 5% that was set beforehand, as do its trends. It had no case like this one, so this counts as unchecked.", "On 23 measured adiabatic ionisation energies of transition metals' compounds (small oxides, carbonyls, Cp compounds and three monofluorides), ωB97M-V is off by a mean of 0.22 eV (2.9%), which passes the limit of 5% that was set beforehand, as do its trends. It had no case like this one, so this counts as unchecked.", "On 36 measured adiabatic electron affinities of transition metals' compounds (mostly oxides and carbonyls, with only two halides), ωB97M-V is off by a mean of 0.20 eV (9.8%), which passes the limit of 12% that was set beforehand, as do its trends. It had no case like this one, so this counts as unchecked.", "On 14 measured vertical detachment energies (two thirds of them of metal halides' closed-shell anions), ωB97M-V is off by a mean of 0.13 eV (2.7%), but that is too few to judge. It gave no value for 1 more. Its mean signed error is -2.0%, and its largest is 0.22 eV. Its differences between related molecules are 17% off, and 5 of the 5 that are clearly not zero have the right sign. The other methods' mean errors are PBE0-D3(BJ) 11.1% on 14, r²SCAN-D4 15.0% on 14, B2GP-PLYP-D3(BJ) 5.4% on 14, CCSD(T) 1.2% on 14.", "On 16 measured thresholds of dissociative ionisation (of halomethanes, three hydrides and three carbonyls), ωB97M-V is off by a mean of 0.25 eV (2.1%), which passes the limit of 3% that was set beforehand, as do its trends. It had no case like this one, so this counts as unchecked.", "Vertical affinities and the other thresholds have no check of their own."], "check_of_the_search": "120 of these molecules, of up to 25 atoms, were drawn at random and calculated again from other starts, with twice the search. Of 63 main-group ones, 59 kept their ionisation energies and adiabatic affinity within 0.05 eV (about 0.5% of an ionisation energy), and in 1 a value changed by over 0.2 eV or only one search found the ion. Of 57 with a transition metal, 54 kept their ionisation energies and adiabatic affinity within 0.05 eV (about 0.5% of an ionisation energy), and in none a value changed by over 0.2 eV or only one search found the ion.", "check_in_a_second_code": "Psi4 1.11 repeated ωB97M-V's single points for 56 small molecules drawn at random, from its own first guess and with no search for the electronic state. Of 99 adiabatic ionisation energies and affinities, 88 agree within 0.02 eV (about 0.2% of an ionisation energy, or 1% of an affinity), and 9 differ by over 0.1 eV. In 8 of those Psi4's total energies are the higher, as they would be if it stopped in a higher state. The median difference is 0.3 meV. ", "doubts": ["One determinant may give only part of the spin–orbit lowering of the free Hf, so thresholds that produce it may be too high.", "One determinant may give only part of the spin–orbit lowering of the free Hf⁺, so thresholds that produce it may be too high.", "ωB97X-D3(BJ)'s bonds from iodine to heavy atoms are often 1 to 2% shorter than PBE0-D3(BJ)'s, and probably too short and stiff. We estimate that this lowers every method's vertical affinity and detachment energy by about 0.05 eV for each iodine, and by up to 0.3 eV (10 to 17%) in SnI4.", "Some of these results are doubtful; see the notes after them."], "ionisation": {"vertical_ionisation_energy": {"eV": {"ωB97M-V": 6.91, "PBE0-D3(BJ)": 6.77, "r²SCAN-D4": 6.68, "B2GP-PLYP-D3(BJ)": 6.79, "CCSD(T)": 6.91}, "agreement": "They agree on its sign, and span 0.23 eV (3% of ωB97M-V's).", "of_which_eV": {"spin–orbit": 0.11}}, "adiabatic_ionisation_energy": {"eV": {"ωB97M-V": 6.84, "PBE0-D3(BJ)": 6.72, "r²SCAN-D4": 6.64, "B2GP-PLYP-D3(BJ)": 6.75, "CCSD(T)": 6.88}, "agreement": "They agree on its sign, and span 0.24 eV (4% of ωB97M-V's).", "of_which_eV": {"zero-point": 0.0, "spin–orbit": 0.12}}, "the_ion's_relaxation_from_the_neutral's_structure_in_ωB97M-V_eV": -0.07, "the_orbital_that_is_emptied_in_ωB97M-V": {"percent_on": {"Hf 5d": 79, "Hf 6s": 11, "beyond the free atoms' filled and partly filled shells": 10}, "rms_radius_Å": 1.4, "note": "One of the two states is a broken-symmetry singlet, which can make this orbital too local.", "without_that_electron_it_is_a": "singlet"}}, "attachment": {"vertical_electron_affinity": {"eV": {"ωB97M-V": 0.63, "PBE0-D3(BJ)": 0.79, "r²SCAN-D4": 0.87, "B2GP-PLYP-D3(BJ)": 0.66, "CCSD(T)": 0.65}, "agreement": "They agree on its sign, and span 0.24 eV (38% of ωB97M-V's).", "of_which_eV": {"spin–orbit": -0.05}}, "adiabatic_electron_affinity": {"eV": {"ωB97M-V": 0.81, "PBE0-D3(BJ)": 0.93, "r²SCAN-D4": 1.01, "B2GP-PLYP-D3(BJ)": 0.82, "CCSD(T)": 0.82}, "agreement": "They agree on its sign, and span 0.20 eV (25% of ωB97M-V's).", "of_which_eV": {"zero-point": 0.0, "spin–orbit": -0.05}}, "anion's_vertical_detachment_energy": {"eV": {"ωB97M-V": 0.84, "PBE0-D3(BJ)": 0.98, "r²SCAN-D4": 1.05, "B2GP-PLYP-D3(BJ)": 0.86, "CCSD(T)": 0.84}, "agreement": "They agree on its sign, and span 0.21 eV (25% of ωB97M-V's).", "of_which_eV": {"spin–orbit": -0.06}}, "the_ion's_relaxation_from_the_neutral's_structure_in_ωB97M-V_eV": -0.18, "the_extra_electron's_orbital_in_the_relaxed_anion_in_ωB97M-V": {"percent_on": {"Hf 5d": 87, "beyond the free atoms' filled and partly filled shells": 9}, "rms_radius_Å": 1.7, "without_that_electron_it_is_a": "doublet"}}, "breaking": {"a_threshold_is": "The least energy that an electron has to bring, for two parts at rest in their lowest forms. An ion can appear later than that, since no barrier or rate of breaking is calculated, and attachment happens only at the molecule's resonances, which aren't calculated either. A negative threshold means that the step gives out energy. To break a bond into neutrals or an ion pair, an electron usually has to excite the molecule first, which can take several eV more than the energy given. Only the breaks that are listed were calculated, and another, such as one within a ligand or the loss of H2 or HX, may need less.", "breaks": [{"parts": [{"species": "Hf", "name": "hafnium atom", "spins": {"Hf": "triplet", "Hf⁺": "doublet"}, "in_ωB97M-V_eV": {"adiabatic ionisation energy": 6.46}, "notes": ["No form of Hf⁻ was found that holds its electron and lies less than 1 eV above Hf, in ωB97X-D3(BJ) and without zero-point energy."]}, {"species": "I", "name": "iodine atom", "spins": {"I": "doublet", "I⁺": "triplet", "I⁻": "singlet"}, "in_ωB97M-V_eV": {"adiabatic ionisation energy": 10.32, "adiabatic electron affinity": 2.92}}], "thresholds": [{"bond dissociation energy at 0 K": "HfI → Hf + I", "eV": {"ωB97M-V": 3.34, "PBE0-D3(BJ)": 3.46, "r²SCAN-D4": 3.5, "B2GP-PLYP-D3(BJ)": 3.56, "CCSD(T)": 3.45}, "agreement": "They agree on its sign, and span 0.22 eV (7% of ωB97M-V's).", "of_which_eV": {"zero-point": -0.01, "spin–orbit": -0.21}}, {"dissociative ionisation": "e⁻ + HfI → Hf⁺ + I + 2 e⁻", "eV": {"ωB97M-V": 9.79, "PBE0-D3(BJ)": 10.04, "r²SCAN-D4": 10.04, "B2GP-PLYP-D3(BJ)": 10.06, "CCSD(T)": 9.89}, "agreement": "They agree on its sign, and span 0.27 eV (3% of ωB97M-V's).", "of_which_eV": {"zero-point": -0.01, "spin–orbit": -0.39}, "dissociation_energy_of_HfI⁺_into_these_in_ωB97M-V_eV": 2.95}, {"dissociative ionisation": "e⁻ + HfI → Hf + I⁺ + 2 e⁻", "eV": {"ωB97M-V": 13.66, "PBE0-D3(BJ)": 13.82, "r²SCAN-D4": 13.88, "B2GP-PLYP-D3(BJ)": 13.83, "CCSD(T)": 13.71}, "agreement": "They agree on its sign, and span 0.22 eV (2% of ωB97M-V's).", "of_which_eV": {"zero-point": -0.01, "spin–orbit": -0.42}, "dissociation_energy_of_HfI⁺_into_these_in_ωB97M-V_eV": 6.82}, {"dissociative attachment": "e⁻ + HfI → Hf + I⁻", "eV": {"ωB97M-V": 0.41, "PBE0-D3(BJ)": 0.49, "r²SCAN-D4": 0.49, "B2GP-PLYP-D3(BJ)": 0.65, "CCSD(T)": 0.51}, "agreement": "They agree on its sign, and span 0.24 eV (59% of ωB97M-V's).", "of_which_eV": {"zero-point": -0.01, "spin–orbit": 0.09}, "dissociation_energy_of_HfI⁻_into_these_in_ωB97M-V_eV": 1.22}, {"ion pair": "e⁻ + HfI → Hf⁺ + I⁻ + e⁻", "eV": {"ωB97M-V": 6.87, "PBE0-D3(BJ)": 7.07, "r²SCAN-D4": 7.04, "B2GP-PLYP-D3(BJ)": 7.14, "CCSD(T)": 6.95}, "agreement": "They agree on its sign, and span 0.27 eV (4% of ωB97M-V's).", "of_which_eV": {"zero-point": -0.01, "spin–orbit": -0.09}}]}], "notes": ["In ωB97M-V the lowest dissociative ionisation here is e⁻ + HfI → Hf⁺ + I + 2 e⁻, at 9.79 eV. It's the lowest in the other methods too."]}, "structures": [{"species": "HfI", "spin": "doublet", "⟨S²⟩_in_ωB97M-V": 0.79, "in_ωB97X-D3(BJ)": {"parts": [{"part": "Hf", "count": 1, "Hirshfeld_charge_e": 0.16, "Hirshfeld_spin": 1.0}, {"part": "I", "count": 1, "distances_Å": {"Hf–I": 2.644}, "Hirshfeld_charge_e": -0.16, "Hirshfeld_spin": -0.01}], "zero_point_energy_eV": 0.013, "harmonic_wavenumbers_cm⁻¹": "213", "atoms_Å": "Hf 0.000 0.000 0.000; I -1.645 -2.045 -0.319"}}, {"species": "HfI⁺", "spin": "singlet", "⟨S²⟩_in_ωB97M-V": 0.43, "spins_relaxed": ["singlet", "triplet"], "electronic_energies_of_other_low_spins_over_this_one_eV": {"triplet": {"ωB97M-V": 0.31, "PBE0-D3(BJ)": 0.11, "r²SCAN-D4": 0.06, "B2GP-PLYP-D3(BJ)": 0.18}}, "starts_relaxed": {"by DFT": 8}, "in_ωB97X-D3(BJ)": {"parts": [{"part": "Hf", "count": 1, "Hirshfeld_charge_e": 0.86, "Hirshfeld_spin": 0.0}, {"part": "I", "count": 1, "distances_Å": {"Hf–I": 2.523}, "Hirshfeld_charge_e": 0.14, "Hirshfeld_spin": 0.0}], "zero_point_energy_eV": 0.016, "harmonic_wavenumbers_cm⁻¹": "263", "atoms_Å": "Hf 0.000 0.000 0.000; I -1.602 -1.924 -0.316"}}, {"species": "HfI⁻", "spin": "triplet", "⟨S²⟩_in_ωB97M-V": 2.01, "spins_relaxed": ["singlet", "triplet", "quintet"], "electronic_energies_of_other_low_spins_over_this_one_eV": {"singlet": {"ωB97M-V": 0.27, "PBE0-D3(BJ)": 0.25, "r²SCAN-D4": 0.18, "B2GP-PLYP-D3(BJ)": 0.2, "note": "This is a mixture of spins (⟨S²⟩ is 1.00 in ωB97M-V), so the pure singlet's gap may differ much. It's probably about twice as large."}}, "starts_relaxed": {"by DFT": 9}, "in_ωB97X-D3(BJ)": {"parts": [{"part": "Hf", "count": 1, "Hirshfeld_charge_e": -0.56, "Hirshfeld_spin": 1.94}, {"part": "I", "count": 1, "distances_Å": {"Hf–I": 2.803}, "Hirshfeld_charge_e": -0.44, "Hirshfeld_spin": 0.06}], "zero_point_energy_eV": 0.009, "harmonic_wavenumbers_cm⁻¹": "150", "atoms_Å": "Hf 0.000 0.000 0.000; I -1.771 -2.158 -0.251"}}], "notes_on_the_results": {"doubts": ["The spin–orbit shift, which is only rough for a transition metal's ions, is 0.42 eV for e⁻ + HfI → Hf + I⁺ + 2 e⁻ (and over 0.1 eV for the vertical ionisation energy, the adiabatic ionisation energy and 2 more thresholds).", "In the reference determinant of B2GP-PLYP-D3(BJ), HfI is a mixture of spins (⟨S²⟩ is 1.01, against 0.75 for a pure doublet), which makes B2GP-PLYP-D3(BJ) less sure.", "In ωB97M-V, HfI⁺ is a mixture of spins (⟨S²⟩ is 0.43, against 0.00 for a pure singlet), and no energy is corrected for that.", "In ωB97M-V, Hf⁺ is a mixture of spins (⟨S²⟩ is 0.91, against 0.75 for a pure doublet), and no energy is corrected for that.", "In ωB97M-V, HfI⁺ at the neutral's structure is a mixture of spins (⟨S²⟩ is 0.48, against 0.00 for a pure singlet), and no energy is corrected for that.", "In the reference determinant of B2GP-PLYP-D3(BJ), HfI at the anion's structure is a mixture of spins (⟨S²⟩ is 1.04, against 0.75 for a pure doublet), which makes B2GP-PLYP-D3(BJ) less sure."]}, "run_times": ["ωB97X-D3(BJ) relaxations of a neutral species, with its vibrations, and its single points in four functionals and with spin–orbit coupling, and its ions at that structure, its Hartree–Fock orbitals and its dipole in small fields, in PySCF, 3 runs (1 to 2 atoms): 43 to 536 s each on 4 vCPUs (AMD EPYC).", "CCSD(T) in a quadruple-zeta basis, in PySCF, 8 runs (1 to 2 atoms): 11 to 679 s each on 4 vCPUs (AMD EPYC, Intel Xeon).", "ωB97X-D3(BJ) relaxations of a cation, with its vibrations, and its single points in four functionals and with spin–orbit coupling, in PySCF, 3 runs (1 to 2 atoms): 61 to 251 s each on 4 vCPUs (AMD EPYC).", "ωB97X-D3(BJ) relaxations of an anion, with its vibrations, and its single points in four functionals and with spin–orbit coupling, in PySCF, 2 runs (1 to 2 atoms): 39 to 788 s each on 4 vCPUs (AMD EPYC).", "ωB97X-D3(BJ) relaxations of an anion, in PySCF (1 atoms): 20 s on 4 vCPUs (AMD EPYC).", "a repeat of two charges' ωB97M-V single points, for the orbital between them, in PySCF (2 atoms): 60 s on 4 vCPUs (AMD EPYC)."]}